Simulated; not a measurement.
{"subject": "Segregation of W in place of Si to the coincidence interface of C54 TiSi2(001) with Ru(0001)", "series": ["Guests in place of Si at the coincidence interface of C54 TiSi2(001) with Ru(0001), in which the guest changes", "W in place of Si at the interfaces of TiSi2 (C54), in which the other material or the faces that meet changes"], "method": "Plane-wave PAW r²SCAN, at a cutoff of 450 eV, with no spin–orbit coupling, zero-point energy or entropy. The periodic cell has 132 sites and one guest for every 0.79 nm² of the interface, 9.5 Å from its images. Its size is fixed, and its second interface, whose atoms are held, is 14.9 Å away across the TiSi2. The learned potential PET-MAD proposed forms at the interface from 35 starts. r²SCAN relaxed 4 of those forms, mostly the likeliest to be lowest. The perfect crystal, in a cell of 96 sites, was searched likewise. Throughout, the perfect crystal included, the guest replaces one Si atom. It may prefer another sort of site, which isn't compared here. A guest beside a vacancy wasn't tried, and a large one may lie lower there. Nor was it tried on the sites of the Ru or inside that, where it may lie lower. Relaxations ran to 0.015 eV/Å, looser than the program's default, on 6 k-points with a Gaussian smearing of 0.25 eV. Each energy is a single point on 31 k-points, at a smearing of 0.15 eV, with a search for lower electronic states, extrapolated to no smearing. In those the program solves a few k-points and interpolates to the rest, which isn't its default, and the search's trials take a coarser mesh. The other cells' meshes are about as dense. The other methods are such single points on r²SCAN's lowest structures, scaled to their own volume of TiSi2: PBEsol (360 eV, lengths × 0.996) and RPBE (360 eV, lengths × 1.0114). Neighbours are an element's atoms up to 1.25 times as far as its nearest. A segregation energy is a form's energy less that of the guest's lowest form in the perfect crystal, so a negative one means that the interface binds it. Whether the guest would dissolve or precipitate isn't tested.", "known_errors": "In our tests on 6 cases at interfaces, twice the area moved the lowest segregation energy by 0.04 eV on average (8% of the mean size, and at most 0.11 eV), and the change in the work of separation by 0.07 eV on average (8% of the mean size, and at most 0.18 eV). Harder searches on other potentials found a form over 0.05 eV lower, in the bulk or at the interface, in none of 20 random cases, and on the faces in 4 of 20. None of those tests had a compound wire or SiO2. ", "lab_check": "Too few measurements could be compared to pass or fail our segregation energies at interfaces. Against the only one, a loosely measured enthalpy at Al's interface with Al₂O₃, r²SCAN bound the guest too weakly, by 57% of the measured size.", "clean_interface": {"method": "r²SCAN", "surface_cells_of_wire_and_partner": [1, 3], "angle_between_their_shortest_lattice_vectors_deg": 29.9, "wire_strain_percent": 0, "partner_principal_strains_percent": [2.0, 1.4], "wire_thickness_A": 14.9, "partner_thickness_A": 8.4, "wire_atoms_in_a_full_layer": 12, "wire_atoms_added_at_the_interface": 0, "wires_outer_layers": [{"atoms": 12, "spacing_from_the_partners_first_layer_A": 1.99}], "pairs_across_the_interface": {"Si-Ru": {"shortest_A": 2.45, "within_3.08_A": {"pairs_per_nm2": 30.5, "mean_A": 2.51}}, "Ti-Ru": {"shortest_A": 2.61, "within_3.67_A": {"pairs_per_nm2": 15.3, "mean_A": 2.63}}}, "work_of_separation_J_m2": 4.92, "work_of_parting_one_layer_within_the_wire_J_m2": 3.43, "found_by": "learned potentials' searches over translations and the number of the wire's formula units, with the lowest forms relaxed in r²SCAN. The orientation and termination were chosen, and the interface was kept sharp."}, "in_the_perfect_crystal": [{"form": "in place of Si", "r²SCAN": {"site_without_the_guest": {"neighbours": "5 Si at a mean 2.66 Å and 5 Ti at a mean 2.67 Å", "Voronoi_volume_A3": 13.9}, "guest_to_neighbours_A": {"Ti": [2.58, 2.58, 2.64, 2.84, 2.85], "Si": [2.6, 2.61, 2.67, 2.67, 2.77, 2.99, 3.0]}, "guest_Voronoi_volume_A3": 14.1, "largest_move_of_the_host_A": 0.13, "guest_Bader_charge_e": -0.29}}], "at_the_interface": [{"form": "in place of Si, 0.9 Å from the plane (the tightest site)", "such_places_per_nm2": 5.09, "r²SCAN": {"site_without_the_guest": {"neighbours": "3 Ru at a mean 2.51 Å, 4 Ti at a mean 2.72 Å and 5 Si at a mean 2.82 Å", "Voronoi_volume_A3": 13.6}, "guest_off_that_site_A": 0.34, "guest_to_neighbours_A": {"Si": [2.54, 2.59, 2.72, 2.74, 2.82], "Ti": [2.6, 2.71, 2.74, 2.96], "Ru": [2.62, 2.74, 2.75]}, "guest_Voronoi_volume_A3": 13.9, "largest_move_of_the_host_A": 0.16, "guest_Bader_charge_e": -0.01, "segregation_energy_eV": -0.68}}, {"form": "in place of Si, 0.9 Å from the plane", "such_places_per_nm2": 5.09, "r²SCAN": {"site_without_the_guest": {"neighbours": "3 Ru at a mean 2.51 Å, 4 Ti at a mean 2.72 Å and 5 Si at a mean 2.82 Å", "Voronoi_volume_A3": 13.6}, "guest_to_neighbours_A": {"Si": [2.56, 2.62, 2.67, 2.74, 2.97], "Ru": [2.58, 2.68, 2.79], "Ti": [2.62, 2.74, 2.74, 2.94]}, "guest_Voronoi_volume_A3": 14.0, "largest_move_of_the_host_A": 0.19, "guest_Bader_charge_e": 0.05, "segregation_energy_eV": -0.61}}, {"form": "in place of Si, 3.2 Å from the plane (the roomiest site)", "such_places_per_nm2": 5.09, "r²SCAN": {"site_without_the_guest": {"neighbours": "5 Si at a mean 2.69 Å and 5 Ti at a mean 2.66 Å", "Voronoi_volume_A3": 14.1}, "guest_to_neighbours_A": {"Ti": [2.59, 2.59, 2.67, 2.77, 2.94], "Si": [2.62, 2.64, 2.65, 2.73, 2.76, 2.92, 3.09]}, "guest_Voronoi_volume_A3": 14.3, "largest_move_of_the_host_A": 0.16, "guest_Bader_charge_e": -0.32, "segregation_energy_eV": -0.17}}, {"form": "in place of Si, 3.2 Å from the plane", "such_places_per_nm2": 5.09, "r²SCAN": {"site_without_the_guest": {"neighbours": "5 Ti at a mean 2.66 Å and 5 Si at a mean 2.68 Å", "Voronoi_volume_A3": 14.1}, "guest_off_that_site_A": 0.58, "guest_to_neighbours_A": {"Si": [2.45, 2.52, 2.62, 2.74, 2.89, 2.9, 3.04], "Ti": [2.6, 2.64, 2.68, 2.84]}, "guest_Voronoi_volume_A3": 14.5, "largest_move_of_the_host_A": 0.36, "guest_Bader_charge_e": -0.36, "segregation_energy_eV": -0.15}}], "lowest_form": {"segregation_energy_eV": {"r²SCAN": -0.68, "PBEsol": -0.73, "RPBE": -0.66}, "agreement": "The methods agree on the sign. In r²SCAN, PBEsol and RPBE the interface binds the guest. They span 0.07 eV, or 10% of the largest."}, "cohesion": {"method": "The cell is parted between its two materials by 13 Å of vacuum, with a dipole correction, and relaxed. The change in the work of separation is the guest's energy on the faces less that in its lowest form at the interface (Rice and Wang's measure), so a positive one strengthens it and a negative one embrittles it. This is ideal brittle parting, with no plasticity, and it matters only as far as the guest gathers there. r²SCAN relaxed 8 of the potential's forms on the faces. The two materials stay joined at the cell's second interface.", "lab_check": "This sort missed its lab check, of the sign of a guest's effect on adhesion. With the guest in the lowest form that counted on either face, r²SCAN (in some cases r²SCAN+rVV10) had the right sign in 12 of 13 cases where it lowers a measured adhesion, and in 6 of 11 where it raises one (3 of 11 before we found values on oxides' faces unsound, and stopped counting them). With the guest kept on the wire's face those were 9 of 13 and 9 of 11. Most of the measurements are loose, and a bare face can be far more reactive than a real one.", "with_the_guest_on_the_face_of_the_wire": {"form": "in place of Si, in the outermost plane of the face of TiSi2", "r²SCAN": {"site_without_the_guest": {"neighbours": "3 Si at a mean 2.55 Å and 4 Ti at a mean 2.71 Å"}, "guest_off_that_site_A": 0.35, "guest_to_neighbours_A": {"Si": [2.54, 2.57, 2.58, 2.62, 2.89], "Ti": [2.55, 2.74, 2.76, 2.93]}, "largest_move_of_the_host_A": 0.43, "guest_Bader_charge_e": -0.24, "change_in_work_function_eV": 0.07, "segregation_energy_eV": -1.49}, "change_in_work_of_separation_eV_per_guest": {"r²SCAN": -0.81, "PBEsol": -0.66, "RPBE": -0.74}}, "with_the_guest_on_the_face_of_the_other_material": {"form": "1.7 Å beyond the outermost plane of the face of Ru, with one Si site left empty on the other face", "r²SCAN": {"site_without_the_guest": {"neighbours": "3 Si at a mean 2.55 Å and 4 Ti at a mean 2.71 Å"}, "guest_to_neighbours_A": {"Ru": [2.33, 2.34, 2.34]}, "largest_move_of_the_host_A": 1.32, "guest_Bader_charge_e": 0.49, "change_in_work_function_eV": -0.67}}, "notes_on_the_results": {"doubts": ["The clean TiSi2 parts more easily within itself, so this isn't where the joint would break, and its own atoms may also gain by staying on the other face."]}}, "structure": {"about": "The lowest form at the interface, relaxed in r²SCAN, in Å, from the guest outwards. The interface is normal to z.", "cell": [[9.515, 0.0, 0.0], [4.715, 8.265, 0.0], [-1.969, -2.081, 23.231]], "atoms": "W 0.00 0.00 0.00; Si 0.40 1.32 -2.13; Si -2.21 1.32 0.27; Ti 0.39 -1.46 -2.11; Ru -0.66 1.23 2.22; Ti -2.25 -1.51 0.03; Si 0.20 -2.70 0.20; Ru 1.68 -0.17 2.15; Si 2.43 1.27 0.16; Ti 0.22 2.73 0.01; Ru -0.66 -1.51 2.20; Si -1.93 -0.10 -2.05; Ti 2.59 -1.44 0.02; Si 2.74 -0.01 -2.07; Ru -3.04 -0.16 2.15; Ru 1.69 2.59 2.17; Ti -2.04 2.66 -2.02; Ru 1.75 -2.91 2.09; Si -2.06 -2.89 -2.09; Ru 0.14 -0.17 4.29; Ti 2.74 2.70 -2.06; Si -0.85 -0.77 -4.21; Si 2.72 -2.88 -2.07; Si -4.53 -0.13 0.19; Ti 1.56 0.63 -4.24; Si -2.16 4.02 0.19; Ru -3.06 2.61 2.19; Si 0.37 4.10 -2.09; Ru -3.02 -2.92 2.08; Ru 4.07 1.21 2.05; Si -0.80 2.02 -4.19; Si 2.62 3.98 0.18; Ru -0.63 -4.29 2.11; Si 1.62 -2.11 -4.23; Ru -2.26 1.23 4.29; Ru 0.14 2.61 4.28; Ti -4.38 -1.43 -2.04; Ru -2.25 -1.54 4.25; Ru 2.51 1.22 4.26; Ru 0.16 -2.91 4.27; Ru 2.52 -1.54 4.26; Ti -3.19 0.62 -4.18; Si -4.59 -2.83 0.17; Ti -0.81 -3.51 -4.20; Si 1.50 3.36 -4.21; Si 5.07 1.27 -2.07; Ti 4.96 2.68 0.03; Si -3.16 -2.10 -4.21; Si 3.90 -0.78 -4.19; Ru -5.42 -1.54 2.17; Si 3.97 2.03 -4.20; Ru -4.63 -0.16 4.26; Ti -0.85 0.63 -6.34; Ru -2.22 -4.30 4.26; Ru -0.65 1.22 6.34; Si 1.50 -0.78 -6.35; Ru 1.73 -0.16 6.34; Ru -0.65 -1.55 6.36; Si -0.81 -2.12 -6.33; Si 1.55 2.03 -6.34; Si 5.12 4.11 -2.04; Ru -4.60 -2.90 4.27; Ru 4.86 2.59 4.24; Ru -3.03 -0.17 6.34; Ru 1.72 2.59 6.36; Si -3.26 -0.76 -6.32; Ru 1.75 -2.92 6.33; Ru -5.39 -4.29 2.16; Si -0.90 3.37 -6.33; Si -3.20 2.02 -6.31; Ti 1.55 -3.52 -6.33; Ti 3.90 0.62 -6.33; Ru -3.06 2.60 6.36; Ru -3.01 -2.92 6.33; Ru 4.11 1.22 6.33; Ru -0.63 -4.30 6.33; Ti -5.57 -3.51 -4.20; Ti -3.21 -3.50 -6.33; Si 3.86 3.36 -6.33; Si 6.26 3.36 -4.18; Ru 0.14 -0.17 8.43; Si 0.38 -0.04 -8.46; Ru -5.41 -1.54 6.36; Si -5.57 -2.11 -6.33; Ti -2.03 -1.44 -8.45; Si -2.09 1.30 -8.46; Ru -2.24 1.23 8.47; Ti 0.32 2.70 -8.46; Ru 0.15 2.60 8.51; Ru 2.52 1.23 8.47; Ru -2.21 -1.53 8.51; Si 0.31 -2.83 -8.46; Ru 0.16 -2.90 8.47; Si 2.67 1.30 -8.47; Ti 2.73 -1.44 -8.46; Ru 2.54 -1.53 8.51; Ru -6.98 -4.29 4.27; Ru -5.39 -4.29 6.34; Si -4.38 -0.04 -8.46; Si -2.02 4.09 -8.46; Ru -4.62 -0.17 8.43; Ru -2.22 -4.30 8.43; Si 2.74 4.09 -8.46; Si -4.45 -2.83 -8.46; Ru -4.59 -2.90 8.47; Ru 4.90 2.60 8.51; Ti 5.09 2.70 -8.45; Si -0.55 1.20 10.40; Si 1.79 -0.09 10.40; Si 0.25 1.32 -10.57; Ti -0.54 -1.53 10.58; Ti 0.31 -1.43 -10.62; Si -2.02 -0.05 -10.59; Si -2.96 -0.09 10.40; Si 2.74 -0.05 -10.59; Si 1.85 -2.93 10.40; Ti 1.82 2.60 10.58; Si -2.11 -2.82 -10.57; Ti -2.08 2.70 -10.61; Si -2.91 -2.93 10.40; Si -0.56 -4.23 10.40; Si 2.65 -2.82 -10.57; Ti 2.67 2.70 -10.62; Ti -2.94 2.60 10.58; Si 4.21 1.20 10.40; Si 0.34 4.08 -10.59; Ti -4.44 -1.43 -10.62; Ru -6.98 -4.30 8.43; Si 5.01 1.32 -10.57; Ti -5.29 -1.53 10.58; Si -5.32 -4.23 10.40; Si 5.09 4.08 -10.59"}, "run_times": ["relaxations with the learned potential PET-MAD, which propose the guest's sites, 3 runs (96 to 132 atoms): 119 to 259 s each on 16 vCPUs (AMD EPYC, Intel Xeon).", "r²SCAN relaxation, 21 runs (96 to 132 atoms): 79 to 1,237 s each on 8 vCPUs (AMD EPYC, AMD EPYC 9755, Intel Xeon, Intel Xeon 6975P-C).", "r²SCAN single point, with a search for lower electronic states, in the DFT code, 2 runs (96 atoms): 330 to 547 s each on 8 vCPUs (AMD EPYC, AMD EPYC 9755).", "PBEsol stresses of the perfect crystal, for its lattice, in the DFT code (6 atoms): 76 s on 16 vCPUs (AMD EPYC).", "PBEsol single point, with a search for lower electronic states, in the DFT code, 2 runs (96 atoms): 214 to 216 s each on 8 vCPUs (AMD EPYC, Intel Xeon 6975P-C).", "RPBE stresses of the perfect crystal, for its lattice, in the DFT code (6 atoms): 59 s on 16 vCPUs (AMD EPYC).", "RPBE single point, with a search for lower electronic states, in the DFT code, 2 runs (96 atoms): 163 to 179 s each on 8 vCPUs (AMD EPYC, AMD EPYC 9755).", "r²SCAN single point, with a search for lower electronic states, in the DFT code, 3 runs (132 atoms): 785 to 1,155 s each on 16 vCPUs (AMD EPYC).", "r²SCAN single point, with a search for lower electronic states, in the DFT code, 4 runs (132 atoms): 42 to 67 s each on one H100.", "PBEsol single point, with a search for lower electronic states, in the DFT code, 3 runs (132 atoms): 23 to 30 s each on one H100.", "PBEsol single point, with a search for lower electronic states, in the DFT code, 2 runs (132 atoms): 18 to 25 s each on one H200.", "RPBE single point, with a search for lower electronic states, in the DFT code, 3 runs (132 atoms): 21 to 46 s each on one H100.", "RPBE single point, with a search for lower electronic states, in the DFT code (132 atoms): 291 s on 16 vCPUs (AMD EPYC).", "r²SCAN single point, with a search for lower electronic states, in the DFT code (132 atoms): 56 s on one H200.", "RPBE single point, with a search for lower electronic states, in the DFT code (132 atoms): 22 s on one H200."]}